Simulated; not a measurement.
{"formula": "Ba2HfO4", "space_group": "Pbam", "property": "barrier to an ion's migration", "of": {"ion": "O", "charge": -2, "mechanism": "vacancy", "path": "the easiest that leads in all three directions"}, "method": {"name": "r²SCAN in a supercell, on paths from nudged elastic bands in the learned potential PET-MAD", "program": "The DFT code, with UPET 0.3.1 and ASE 3.30 for the paths", "known_error": "For doubly charged ions in crystals without moments we have compared only four barriers with measurements, which plain r²SCAN missed by 0.1 to 0.3 eV, three of them too low."}, "notes": ["The barrier is the least energy, above the lowest form of one isolated vacancy, at which the hops that were found join into one network in three directions. The energy to make the vacancy, its binding to other defects, and zero-point motion are left out.", "The supercell has 56 atoms and repeats every 9.4 Å, with the crystal's lattice held. The vacancy is made by removing O²⁻, against a uniform background charge, so no polaron goes with it.", "The potential's own figures and the hops' lengths come from structures that the learned potential PET-MAD relaxed and DFT didn't. The potential was trained on r²SCAN, and has no notion of charge.", "Within one search, any second potential only recalculates the energies, with no atom moved, and its figures aren't given here.", "An element's sites are numbered in the order in which the structure lists them.", "The search follows a limited number of forms and hops, and can miss a lower path.", "Fixed settings of the search for hops, unless a run says otherwise: BFGS relaxes the defect's forms to 0.015 eV/Å or for 150 steps, whichever comes first. Each hop is first relaxed halfway along, in up to 5 of the roomiest ways past the atoms in between. Only hops that may bear on a barrier, and a few more, get a band, by one of those ways. Another way gets one only if its middle lies below that band's top, so a lower way can be missed. A band starts with 5 to 9 images between its ends, and has springs of 1 eV/Å² and the improved tangent. FIRE moves it to 0.3 eV/Å or for 25 steps, and then, with its top image climbing and looser limits for the others, to 0.04 eV/Å or for 80 steps. A band that passes a resting place is split there. A top image that hasn't settled is then moved on its own, by BFGS. A hop is given up if its ends relax to other places, if over 0.12 eV/Å is left on its top image, or if an atom jumps over 2.2 Å between images. In a larger cell BFGS relaxes each form and saddle to 0.01 eV/Å or for 110 steps, with a saddle kept from moving along its unstable mode, or along its band if none is found. It counts as lost there if its fastest atom's distance to one of its 4 nearest neighbours changes by over 0.3 Å. Any band still running 120 minutes into the search is stopped, and so is any relaxation at 180 minutes.", "Fixed settings of the denser bands in PET-MAD: up to 12 hops that still have no saddle, and may decide the easiest path or the barrier that was asked for, get such bands from two starts, and keep the lower. Those have 7 to 35 images between their ends, whatever number the run has set, and springs of 5 eV/Å². FIRE moves them whole for up to 250 steps, and only then do their top images climb, by BFGS. They are given up 220 minutes into the search, and in this potential the search's other two limits on time are 180 minutes longer than usual.", "Fixed settings of DFT's correction of a hop: it takes up to 10 quasi-Newton steps, which start from the potential's force constants and move no atom over 0.2 Å. They end once the next is predicted to change the energy by under 0.02 eV, or 0.06 after the last that is allowed, and that change is added. A saddle whose first forces reach 0.15 eV/Å (rms) is also tested by a step off it, if any step is left.", "The values leave out spin–orbit coupling.", "The remaining notes are on the crystal's structure and ground state.", "The gap in r²SCAN is typically 20 to 30% too narrow, by our tests."], "caution": "Some of these results are doubtful; see the notes after them.", "values": {"barrier_in_all_three_directions_eV": 1.54, "hops_calculated_in_DFT": [{"between": "O1 and O2", "length_Å": 3.59, "saddle_above_the_lowest_form_eV": 1.54}, {"between": "the split form on O1/O1 and O2", "atoms_move_in_step": false, "atoms_move_by_Å": [3.59, 1.82], "saddle_above_the_lowest_form_eV": 1.74}], "energy_above_the_lowest_form_eV": {"O1": 0.0, "the split form on O1/O1": 0.24, "O2": 0.47}, "neighbours_of_the_moving_ion": {"at_the_limiting_saddle": "4 Ba at 2.47 to 2.67 Å and 1 Hf at 2.85 Å", "nearest_other_atom_there": "O at 2.82 Å", "nearest_Ba_there_had_they_not_moved": "2.36 to 2.71 Å", "nearest_Ba_when_it_is_on_its_lattice_site": "4 at 2.63 Å"}, "by_the_learned_potential_alone": {"barrier_in_all_three_directions_without_size_correction_eV": null, "energies_along_the_limiting_hop_without_size_correction_eV": [0.01, 0.67, 1.38, 1.63, 1.24, 0.91, 0.64, 0.45, 0.31], "limiting_hop_bows_by_Å": 0.6}}, "structure": {"cell": {"a": 6.434, "b": 10.695, "c": 3.423}, "sites": [["Ba", "4g", 0.0623, 0.3229, 0], ["Hf", "2b", 0, 0, 0.5], ["O", "4g", 0.1966, 0.0477, 0], ["O", "4h", 0.1274, 0.8236, 0.5]], "relaxed_in": "r²SCAN", "starting_structure": "a guess, made by putting other elements into a known structure and scaling its cell"}, "ground_state": {"method": "r²SCAN", "program": "dft", "energy_above_hull_meV_per_atom": 143, "magnetic_order": "none"}, "notes_on_the_results": {"notes": ["As the potential relaxes it in this supercell, without DFT, the vacancy is lowest at O1. It is 0.25 eV higher when split, with one O between two empty sites, O1 and O1, that lie 3.42 Å apart (that O has 1 Hf at 2.00 Å and 4 Ba at 2.79 to 3.04 Å); and 0.30 eV higher at O2.", "The path also needs 2 other kinds of hop, with lower saddles, which this calculation left to the potential.", "The barrier isn't corrected for the strain between the defect and its periodic copies, which is often worth 0.1 eV. The potential's correction, from a cell of 224 atoms (16.7 Å), wasn't applied, since its energies shift there against each other by up to 0.50 eV, which is more than strain would explain, so the cell's size may matter more than usual. With the larger cell's energies, the potential's own barrier would go from 1.63 to 1.42 eV. No elastic band was run there, and its forms and saddles were only relaxed again, so one of them may have turned into another. By a sum over point charges, the charge's interaction with its copies makes the barrier too high by about 0.5 eV divided by the static permittivity, which wasn't calculated.", "On the potential's vacancy and saddle, r²SCAN found forces of 0.14 eV/Å (rms). Relaxing them in r²SCAN moved atoms by up to 0.06 Å. That took 1 step for the vacancy and 1 step for the saddle.", "Of 29 candidate hops, the potential has a finished band for 19. The search dropped 2 of the 29 beforehand, for lying over about 8 eV halfway or for sliding to another resting place. With no correction for the cell's size, it has the limiting hop's top at 1.63 eV. The lowest hops that this calculation left to the potential are one from O1 to the split form on O1/O1, of 1.82 Å, with its top at 0.38 eV; one from O1 to O2, of 2.98 Å, at 0.62 eV; one from O1 to O1, of 2.73 Å in the ab plane, at 0.74 eV. Those with no finished band include one from O1 to the split form on O1/O1, in which 2 atoms move, by 4.38 and 1.82 Å, whose roughly relaxed middle lies at 1.99 eV.", "The easiest path, which crosses the crystal along c, takes 0.33 eV, by a calculation that rests partly on structures which only the potential relaxed.", "The potential's own barrier has no value, since the vacancy's forms shift against each other by 0.21 eV between supercells of 56 and 224 atoms. Taken as they stand, its energies give 1.63 eV in this supercell.", "The remaining notes are on the crystal's structure and ground state.", "The crystal lies 143 meV per atom above another structure of this formula, one from the Materials Project in space group I4/mmm."]}, "run_times": {"this_property": ["The learned potential PET-MAD, relaxations and nudged elastic bands for a vacancy's hops, then single points of the smaller cell in PET-OMat (55 atoms, at least 19 paths, minima and saddles relaxed again with 223 atoms): 46 min on 16 vCPUs (Intel Xeon).", "The learned potential PET-MAD, finite-difference Hessian to precondition DFT's steps, 5 runs (55 atoms): 37 to 63 s each on 4 vCPUs (AMD EPYC), summing to 4.2 min.", "r²SCAN single point, 11 runs (55 atoms, 1 k-point, charged cell): 15 to 22 s each on 4 vCPUs (AMD EPYC), summing to 3.4 min.", "Together these used 13 vCPU-hours."]}}